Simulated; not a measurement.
{"formula": "FePS", "space_group": "P2_1/c", "property": "point defect", "of": {"defect": "Br on S's site"}, "method": {"name": "DD-RSH-CAM supercell at one k-point, with the atoms held where r²SCAN left them after a search in PBEsol, and corrected for its size", "program": "VASP 6.6.1, with our DFT code for the band gap and the permittivities, and pydefect 0.10.1 for the correction", "known_error": "Seventeen donors' levels were 0.19 eV from measured ones on average, but the six deeper than 0.1 eV were 0.4 off and the worst 1.7."}, "notes": ["Charges from +1 to −1 were calculated, in a supercell of 72 atoms whose images lie 10.5 Å apart. There, at one mean-value k-point, away from Γ, VASP relaxed ten defect structures with PBEsol, and then, with r²SCAN, the best at each charge that the defect held. A relaxation stops, often at its first step in the second functional, once it is predicted to gain under 4 meV more in the first or 8 meV in the second, and that gain is counted. One that runs out of steps may have up to 50 meV left. The size correction (after Kumagai and Oba) uses a static permittivity of 27 to 31 by axis.", "VASP then ran DD-RSH-CAM on three of the defect's structures and on the perfect cell, with the atoms held. Those are the states that were stable in r²SCAN or might become so, and the hybrid hasn't tested any other charge. The valence-band top is the perfect cell's highest level, moved by r²SCAN's step from its k-point to the true top, and the gap of 0.7 eV is DD-RSH-CAM's by our DFT code. DD-RSH-CAM's share of exact exchange falls from 100% at short range to 5% at long range, which is the inverse of the crystal's electronic permittivity, and is half way between at 0.3 Å. Where a band edge is made of d levels whose shell isn't full, DD-RSH-CAM's gap can be far too wide: by 1 to 3 eV in the monoxides from MnO to NiO (Liu et al., 2020, J. Phys.: Condens. Matter 32, 015502). In our tests it is 0.7 eV too wide in TiO₂, whose shell is empty, and in LiCoO₂, whose cobalt has no moment, it is 6.5 eV where HSE06 gives 4.2."], "caution": "Some of these results are doubtful; see the notes after them.", "values": {"host_band_gap_eV": 0.67, "stable_charges": null, "transition_levels": null}, "structure": {"cell": {"a": 5.5, "b": 5.489, "c": 5.544, "beta": 111.11}, "sites": [["Fe", "4e", 0.2235, 0.0008, 0.2075], ["P", "4e", 0.3524, 0.6264, 0.1266], ["S", "4e", 0.1596, 0.1255, 0.8162]], "relaxed_in": "r²SCAN", "starting_structure": "a calculated one from the Materials Project"}, "ground_state": {"method": "r²SCAN", "program": "our DFT code", "energy_above_hull_meV_per_atom": 37, "magnetic_order": "none"}, "notes_on_the_results": {"notes": ["The defect seems to be neutral at every Fermi level, with no level found in the gap. No positive state was found to be stable in the gap. No negative state was found to be stable in the gap.", "Counting from the valence-band top, the study from r²SCAN's energies, in HSE06's gap of 1.2 eV, has (+1/0) at 0.78 eV. That puts (+1/0) 0.42 eV below HSE06's conduction-band bottom.", "At a charge of 0, with one unpaired electron, it has 3 Fe at 2.30 Å and 1 P at 2.42 Å, where S had 3 Fe at 2.19 Å and 1 P at 2.22 Å.", "At a charge of 0, DD-RSH-CAM leaves a force of 2.5 eV/Å, net of any in the perfect cell, on an atom, so that state might gain up to some tenths of an eV by relaxing. At a charge of 0 a carrier has a wide orbital, which in so small a cell gains up to 0.10 eV too much by exchange with itself, so it may be bound that much less.", "At a charge of 0 the host's own atoms have taken moments in the hybrid, which the runs without spin lack. That can make it far too stable, so these levels and energies can't be trusted.", "In our runs such a defect very seldom keeps an odd electron at every Fermi level, so another stable charge and its level may well have been missed. Only the nearest neighbours are listed, so longer bonds may be left out.", "The remaining notes are on the crystal's structure and ground state.", "The crystal lies 37 meV per atom above another structure of this formula, one from our own calculations in space group P2_1/c too but with its atoms arranged differently.", "At its size, the gap in r²SCAN is typically 20 to 40% too narrow, by our tests, and can be under half the real one."]}, "run_times": {"this_property": ["Our DFT code, r²SCAN DFPT permittivity and Born charges with their ground state (12 atoms, 150 k-points, further k-points of its own for the field's response): 20 s on 16 vCPUs (AMD EPYC).", "Our DFT code, RPA@r²SCAN dielectric matrix at one q-point with its ground state (12 atoms, 4 k-points, 651 empty bands, 150 eV screening cutoff): 10 s on 16 vCPUs (AMD EPYC).", "Our DFT code, DD-RSH-CAM single point, 2 runs (12 atoms, 96 k-points): 83 to 84 s each on 16 vCPUs (AMD EPYC).", "Our DFT code, DD-RSH-CAM's screened stand-in single point with band energies (12 atoms, 96 k-points, bands at 4 k-points): 1.9 min on 16 vCPUs (AMD EPYC).", "Our DFT code, r²SCAN single point (12 atoms, 72 k-points): 7 s on 4 vCPUs (AMD EPYC).", "Our DFT code, HSE06 single point with band energies (12 atoms, 96 k-points, bands at 4 k-points): 2.2 min on 16 vCPUs (AMD EPYC).", "Our DFT code, r²SCAN single point with band energies (12 atoms, 144 k-points, bands at 4 k-points): 12 s on 4 vCPUs (AMD EPYC).", "Our DFT code, r²SCAN DFPT Γ-point phonons, permittivity and Born charges with their ground state (12 atoms, 150 k-points, further k-points of its own for the field's response): 37 s on 16 vCPUs (AMD EPYC).", "pydefect, finite-size charge corrections, 12 runs: 2 to 3 s each on 4 vCPUs (AMD EPYC), summing to 26 s.", "Its runs, timed or not, include those on the perfect crystal, and the semilocal search for the defect's structures."]}}